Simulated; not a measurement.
{"formula": "Cu5Zn2Ga2", "space_group": "C2/m", "property": "optical response and colour of a metal", "method": {"name": "r²SCAN", "program": "dft", "known_error": "In our tests on 21 metals, its reflectance near 633 nm missed the measured one by 4 percentage points in the median, but by 19 to 28 in copper, TiN and AuAl₂, and in an earlier test by 38 in VN."}, "notes": ["The spectrum is that of independent particles, without local fields or spin–orbit coupling. The free electrons' damping isn't calculated, but taken as 0.1 eV. The transitions between bands are smeared by 0.1 eV, and their lifetimes, which would smooth peaks and dips, are left out.", "A reflectance is a flat surface's at normal incidence, and the colour is that of its mirror reflection in daylight. They and ε are means over polarisations. The film is free-standing and has that mean ε, and the sunlight is AM1.5G. The sphere is far smaller than the wavelength, and a value for a range is a mean over photon energy.", "r²SCAN puts the filled d bands of Cu too high, so any transitions from them begin too low, in a true metal by some tenths of an eV.", "The lowest plasmon is taken as the first energy at which ε₁ rises through zero with an ε₂ under 2, or under 5 if that zero is sharp. The strongest peak of energy loss can lie far higher. Over 8 eV ε₁ often grazes zero, so the plasmon can be many eV wide, and another zero could have counted. Its energy hasn't been tested against measurement."], "values": {"unscreened_plasma_energy_of_free_electrons_eV": 7.13, "least_unscreened_plasma_energy_over_polarisations_eV": 6.18, "polarisation_of_plasmon_and_onset": "in the direction in which the crystal conducts best", "lowest_plasmon_eV": 14.27, "interband_onset_eV": null, "reflectance_percent": {"450 nm": 55, "550 nm": 62, "633 nm": 73, "650 nm": 75}, "permittivity_at_633_nm": {"ε1": -13, "ε2": 11}, "interband_ε2": {"0.5 eV": 90, "0.75 eV": 64, "1 eV": 38, "1.25 eV": 24, "1.5 eV": 17, "2 eV": 10, "3 eV": 12, "5 eV": 6.3}, "plasmonic_quality_−ε1/ε2_at_633_nm": 1.2, "colour_CIELAB": {"L*": 84, "a*": 4, "b*": 8, "C*": 9}, "sunlight_absorbed_by_an_opaque_piece_percent": 25, "daylight_through_a_10_nm_film_percent": 33, "width_of_hyperbolic_range_eV": 0.0, "absorption_of_a_small_sphere_in_water_um2_per_um3": {"400 to 700 nm": 19, "700 to 1350 nm": 2.3}, "mean_interband_ε2_from_800_to_2500_nm": 43}, "structure": {"cell": {"a": 12.191, "b": 4.077, "c": 4.977, "beta": 106.59}, "sites": [["Cu", "2a", 0, 0, 0], ["Cu", "4i", 0.2068, 0, 0.2847], ["Cu", "4i", 0.3909, 0, 0.0691], ["Zn", "4i", 0.4129, 0, 0.5999], ["Ga", "4i", 0.172, 0, 0.7562]], "relaxed_in": "r²SCAN", "starting_structure": "a calculated one from the Alexandria database"}, "ground_state": {"method": "r²SCAN", "program": "dft", "energy_above_hull_meV_per_atom": 46, "magnetic_order": "none"}, "notes_on_the_results": {"notes": ["The free electrons' plasma energy is 7.13 eV (7.9 along b, 7.1 at 37° from c and 6.2 at 21° from a). The plasmon is given for light polarised in the direction in which the crystal conducts best. With the transitions between bands, the lowest plasmon lies at 14.27 eV, where that polarisation's ε₁ rises through zero and ε₂, with the free electrons' part, is 0.82.", "For light polarised in the direction in which the crystal conducts best, the ε₂ of the transitions between bands is already over 1 at 0.3 eV, the lowest energy that is looked at, so no onset is given. A clear window, in which it stays under 1 just above the plasmon, is looked for only where the plasmon lies under 5 eV.", "At 633 nm, depending on the polarisation, the reflectance runs from 70 to 75%, a contrast of 4 points by the unrounded values.", "The absorption of a small sphere of it in water has no strong, clear peak between 0.5 and 5 eV, but rises to 84 μm² per μm³ by 5 eV. The sphere's plasmon needs ε₁ near −3.5 and a small ε₂."]}, "run_times": {"this_property": ["r²SCAN single point with independent-particle optics (9 atoms, 576 k-points, 112 bands, k·p interpolation between the k-points): 2.6 min on 4 vCPUs (AMD EPYC)."]}}